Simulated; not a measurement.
{"material": "amorphous Zr₁O₁.₇₁N₀.₁₉ on Si", "family": "amorphous insulators on silicon, germanium and other cubic channels", "design": {"channel": "Si", "host": "Zr", "guest": null, "share": 0.5, "nitrogen": 0.1}, "what": "one periodic stack of amorphous Zr₁O₁.₇₁N₀.₁₉ and Si(001), with two interfaces", "formula": "Zr38N8O80Si88", "method": "A stack is periodic, with two abrupt interfaces on Si(001), and has no native oxide, interlayer, hydrogen or fixed charge. The insulator has just enough extra anions to take the electrons of the faces' cut bonds. The insulator was melted and quenched between the faces by the learned potential PET-MAD, with every mass set to 25 u, under restraints that keep the channel whole, its back bonds free of anions, the anions apart and the film unpolarised. Then r²SCAN relaxed it for up to about eight steps at one k-point, with the channel's inner planes held, and lined up the two sides by the potentials at their atoms. The insulator's edges are medians over 6 cells of the glass alone, which PET-MAD quenched and r²SCAN relaxed. They are from PBE0 with 1/ε∞ of exact exchange, in one snapshot of PET-MAD's zero-point and 300 K vibrations. The channel's edges are HSE06's at r²SCAN's lattice, with the valence edge raised as spin–orbit coupling raises r²SCAN's. The code is our DFT code, but for the channel's lattice and spin–orbit shift and the glass's ε∞, which are VASP's.", "check_against_measurements": {"summary": "This method failed its check, against internal photoemission from one group on 12 channels and photoemission from seven groups on silicon. Between channels, a change in the insulator's conduction edge over the channel's valence edge was 0.68 eV off (root mean square), where 0.5 was allowed and predicting no change gives 0.70. A change of insulator was 0.69 eV off for electrons, against 0.64, and 0.87 for holes, against 0.92. Without silica, both were about twice as far off as predicting no change. Against internal photoemission, the conduction edges of insulators other than silica lay 0.5 eV too low on silicon, on average, and 0.5 eV too high on germanium. Barriers for holes were 0.7 eV too high on average, and Al₂O₃'s and HfO₂'s on silicon 0.9 to 2.3 eV too high. Nine of the alloy channels weren't compared, SiGe among them. The channel's gap, which the barrier for electrons subtracts, is unchecked, as are the density, the permittivity and the bonds.", "properties": {}}, "caveats": ["The potential feels no long-range field, and it sets where the ions near the interface end up, and so the interface's dipole. Melting eight pairs again in r²SCAN moved their mean barriers by up to 0.7 eV, and the standard errors leave that out.", "A stack has a gap if r²SCAN gives it over 0.3 eV at its one k-point. The others are averaged in, and the mean is unsound if they are the majority.", "By our own rule, a cell is partly crystallised if its cations' strongest Bragg peak is over half a perfect crystal's. Glassy ones have 0.15 to 0.4 of it, and some lie between.", "The hybrid's gaps of these glasses can miss those of real films by about 2 eV either way. Silica's is 9.9 eV against a measured 8.9 (Afanas'ev and Stesmans, 2000)."], "why_null": "On silicon, melts by this potential put the conduction edges of Al₂O₃, AlN and ZrO₂ 0.9 to 1.7 eV below those from internal photoemission, so such melts' barriers are left null where the cations are mostly Al or mostly Zr.", "against_photoemission": "This very pair wasn't compared. In the check's ZrO₂ on Si, the insulator's conduction edge over the channel's valence edge is 0.57 eV below the median of 3 series of measurements (whose values span 1.0 eV), and the barrier for holes is 0.30 eV above the median of 3 series of measurements (whose values span 0.6 eV). Nitrogen moves the valence edge, and this design may miss by another amount.", "this_stack": {"electron_barrier_ev": null, "hole_barrier_ev": null, "r2scan_gap_at_one_k_point_ev": 1.183}, "mean_of_all_stacks": {"electron_barrier_ev": null, "hole_barrier_ev": null, "percent_with_a_gap": 90.0}, "partly_crystallised": false, "strongest_bragg_peak_of_the_cations": 0.297, "mean_atom_of_the_channel_faces": {"bonds_to_insulator_anions": 2.0, "bonds_to_insulator_cations": 0.0, "bonds_along_the_face": 0.0, "share_with_under_four_bonds": 0.0}, "largest_force_left_ev_angstrom": 0.088, "quench_ps": 13.8, "structure_from_learned_potential": {"lattice_angstrom": [[10.88, 0.0, 0.0], [0.0, 10.88, 0.0], [0.0, 0.0, 29.53]], "sites_fractional": [["Si", 0.0269, 0.0103, 0.4727], ["Si", 0.218, 0.2387, 0.4698], ["Si", 0.9802, 0.4771, 0.4637], ["Si", 0.2807, 0.7497, 0.4557], ["Si", 0.4842, 0.9695, 0.462], ["Si", 0.7708, 0.2688, 0.4615], ["Si", 0.5229, 0.5197, 0.4578], ["Si", 0.7259, 0.7266, 0.4552], ["Si", 0.1218, 0.3704, 0.4166], ["Si", 0.3697, 0.1267, 0.4233], ["Si", 0.1285, 0.8742, 0.4196], ["Si", 0.3826, 0.6164, 0.4085], ["Si", 0.6272, 0.3706, 0.4147], ["Si", 0.8803, 0.1146, 0.4212], ["Si", 0.6229, 0.8738, 0.4119], ["Si", 0.8783, 0.6211, 0.4153], ["Si", 0.9969, 0.2447, 0.3705], ["Si", 0.2511, 0.0017, 0.3717], ["Si", 0.0022, 0.7519, 0.3709], ["Si", 0.2453, 0.4939, 0.3684], ["Si", 0.4952, 0.2456, 0.3716], ["Si", 0.7532, 0.002, 0.3701], ["Si", 0.5005, 0.7508, 0.3655], ["Si", 0.7507, 0.4987, 0.3684], ["Si", 0.125, 0.125, 0.3224], ["Si", 0.375, 0.375, 0.3224], ["Si", 0.125, 0.625, 0.3224], ["Si", 0.375, 0.875, 0.3224], ["Si", 0.625, 0.125, 0.3224], ["Si", 0.875, 0.375, 0.3224], ["Si", 0.625, 0.625, 0.3224], ["Si", 0.875, 0.875, 0.3224], ["Si", 0.0, 0.0, 0.2763], ["Si", 0.25, 0.25, 0.2763], ["Si", 0.0, 0.5, 0.2763], ["Si", 0.25, 0.75, 0.2763], ["Si", 0.5, 0.0, 0.2763], ["Si", 0.75, 0.25, 0.2763], ["Si", 0.5, 0.5, 0.2763], ["Si", 0.75, 0.75, 0.2763], ["Si", 0.125, 0.375, 0.2303], ["Si", 0.375, 0.125, 0.2303], ["Si", 0.125, 0.875, 0.2303], ["Si", 0.375, 0.625, 0.2303], ["Si", 0.625, 0.375, 0.2303], ["Si", 0.875, 0.125, 0.2303], ["Si", 0.625, 0.875, 0.2303], ["Si", 0.875, 0.625, 0.2303], ["Si", 0.0, 0.25, 0.1842], ["Si", 0.25, 0.0, 0.1842], ["Si", 0.0, 0.75, 0.1842], ["Si", 0.25, 0.5, 0.1842], ["Si", 0.5, 0.25, 0.1842], ["Si", 0.75, 0.0, 0.1842], ["Si", 0.5, 0.75, 0.1842], ["Si", 0.75, 0.5, 0.1842], ["Si", 0.125, 0.125, 0.1382], ["Si", 0.375, 0.375, 0.1382], ["Si", 0.125, 0.625, 0.1382], ["Si", 0.375, 0.875, 0.1382], ["Si", 0.625, 0.125, 0.1382], ["Si", 0.875, 0.375, 0.1382], ["Si", 0.625, 0.625, 0.1382], ["Si", 0.875, 0.875, 0.1382], ["Si", 0.9987, 0.9989, 0.0902], ["Si", 0.2392, 0.2603, 0.0933], ["Si", 0.9976, 0.503, 0.0917], ["Si", 0.245, 0.7556, 0.088], ["Si", 0.493, 0.0071, 0.0916], ["Si", 0.7472, 0.2518, 0.0906], ["Si", 0.4937, 0.5063, 0.093], ["Si", 0.7451, 0.757, 0.0929], ["Si", 0.1146, 0.3792, 0.0432], ["Si", 0.3613, 0.1364, 0.0488], ["Si", 0.1199, 0.8816, 0.0379], ["Si", 0.3709, 0.6254, 0.0431], ["Si", 0.6184, 0.3838, 0.0475], ["Si", 0.8692, 0.1217, 0.0443], ["Si", 0.6211, 0.8851, 0.0465], ["Si", 0.8717, 0.6313, 0.0484], ["Si", 0.0019, 0.2337, 0.998], ["Si", 0.2187, 0.0496, 0.9975], ["Si", 0.9663, 0.7652, 0.9955], ["Si", 0.2608, 0.4826, 0.9963], ["Si", 0.4696, 0.2793, 0.005], ["Si", 0.7631, 0.9808, 0.9962], ["Si", 0.5215, 0.7379, 0.0026], ["Si", 0.7256, 0.5299, 0.0039], ["O", 0.3085, 0.0045, 0.9572], ["O", 0.0792, 0.338, 0.7091], ["Zr", 0.7131, 0.9969, 0.8779], ["O", 0.5405, 0.9901, 0.5125], ["Zr", 0.259, 0.4114, 0.8319], ["N", 0.265, 0.4543, 0.7625], ["O", 0.9031, 0.2117, 0.7788], ["Zr", 0.8635, 0.8288, 0.5571], ["O", 0.3727, 0.2599, 0.6811], ["O", 0.2044, 0.1358, 0.6146], ["O", 0.6047, 0.4416, 0.6116], ["O", 0.2834, 0.9944, 0.5449], ["O", 0.9573, 0.2169, 0.8598], ["Zr", 0.3715, 0.886, 0.9134], ["O", 0.2786, 0.2646, 0.8869], ["Zr", 0.1059, 0.615, 0.897], ["O", 0.4171, 0.0517, 0.8729], ["O", 0.4421, 0.3413, 0.8331], ["O", 0.6465, 0.5982, 0.8672], ["Zr", 0.5246, 0.8199, 0.6665], ["O", 0.9751, 0.1018, 0.6063], ["Zr", 0.739, 0.3135, 0.9263], ["O", 0.253, 0.59, 0.8492], ["O", 0.5294, 0.5101, 0.703], ["O", 0.9297, 0.2759, 0.9503], ["O", 0.3681, 0.1339, 0.7607], ["O", 0.8277, 0.4169, 0.5898], ["Zr", 0.787, 0.2845, 0.7289], ["O", 0.8652, 0.6573, 0.5888], ["O", 0.8731, 0.3747, 0.4726], ["O", 0.3563, 0.4095, 0.5975], ["O", 0.644, 0.1726, 0.877], ["O", 0.774, 0.4457, 0.6905], ["O", 0.2652, 0.6823, 0.5054], ["Zr", 0.7377, 0.8785, 0.746], ["O", 0.5304, 0.5799, 0.7917], ["O", 0.7203, 0.0334, 0.9473], ["O", 0.8695, 0.9277, 0.6976], ["O", 0.9962, 0.5064, 0.7825], ["O", 0.7948, 0.6837, 0.6935], ["Zr", 0.2972, 0.4986, 0.5384], ["O", 0.3979, 0.9432, 0.7036], ["Zr", 0.0973, 0.5212, 0.719], ["Zr", 0.6095, 0.4375, 0.8345], ["O", 0.3864, 0.8527, 0.4755], ["O", 0.8569, 0.8659, 0.9844], ["O", 0.3665, 0.3767, 0.9831], ["Zr", 0.3627, 0.2268, 0.6105], ["N", 0.0348, 0.5969, 0.6554], ["Zr", 0.384, 0.5953, 0.7354], ["N", 0.9966, 0.9408, 0.5237], ["Zr", 0.4911, 0.1104, 0.7043], ["O", 0.6079, 0.6703, 0.6342], ["Zr", 0.7532, 0.5544, 0.633], ["Zr", 0.4569, 0.5405, 0.6355], ["O", 0.6378, 0.9733, 0.6942], ["Zr", 0.5963, 0.7481, 0.8277], ["O", 0.1566, 0.1074, 0.7065], ["Zr", 0.9169, 0.3706, 0.8214], ["O", 0.029, 0.5144, 0.5137], ["O", 0.7586, 0.7029, 0.7867], ["Zr", 0.5736, 0.0357, 0.5772], ["O", 0.4762, 0.795, 0.9549], ["Zr", 0.2469, 0.2723, 0.7348], ["O", 0.0873, 0.4195, 0.8713], ["Zr", 0.8344, 0.0292, 0.6407], ["O", 0.7351, 0.9309, 0.5894], ["Zr", 0.2265, 0.9391, 0.725], ["Zr", 0.1182, 0.9878, 0.577], ["Zr", 0.9914, 0.0543, 0.8182], ["O", 0.9631, 0.8768, 0.6171], ["Zr", 0.6844, 0.5685, 0.7378], ["N", 0.19, 0.9568, 0.7959], ["O", 0.9123, 0.603, 0.8653], ["O", 0.2299, 0.7827, 0.9023], ["O", 0.0679, 0.3538, 0.6122], ["O", 0.5718, 0.388, 0.9038], ["O", 0.5071, 0.2158, 0.5648], ["O", 0.7762, 0.7865, 0.5016], ["O", 0.6306, 0.2035, 0.731], ["O", 0.6923, 0.8097, 0.8877], ["O", 0.1704, 0.5743, 0.5812], ["Zr", 0.2158, 0.6804, 0.6371], ["O", 0.9106, 0.8969, 0.7848], ["O", 0.1178, 0.1308, 0.4847], ["O", 0.1966, 0.5372, 0.9507], ["N", 0.3856, 0.7039, 0.6731], ["O", 0.6568, 0.9268, 0.8083], ["O", 0.8797, 0.1849, 0.6798], ["O", 0.7097, 0.1555, 0.6089], ["O", 0.6244, 0.6244, 0.4714], ["O", 0.5871, 0.7575, 0.7335], ["O", 0.4284, 0.8095, 0.8473], ["O", 0.2637, 0.5225, 0.6803], ["Zr", 0.3541, 0.8262, 0.5505], ["O", 0.4575, 0.4827, 0.5049], ["Zr", 0.6826, 0.3046, 0.5728], ["O", 0.4768, 0.0918, 0.6355], ["Zr", 0.9451, 0.7014, 0.799], ["N", 0.118, 0.1508, 0.9729], ["O", 0.8841, 0.9927, 0.8664], ["O", 0.0301, 0.7012, 0.7394], ["O", 0.1459, 0.8299, 0.6792], ["O", 0.2515, 0.3237, 0.5137], ["Zr", 0.2859, 0.0994, 0.8252], ["Zr", 0.7865, 0.6427, 0.9108], ["Zr", 0.0567, 0.215, 0.6529], ["O", 0.4838, 0.8773, 0.5976], ["O", 0.2915, 0.7436, 0.7607], ["O", 0.976, 0.6958, 0.9453], ["O", 0.5394, 0.216, 0.9617], ["O", 0.1802, 0.2457, 0.8018], ["N", 0.778, 0.4863, 0.9521], ["N", 0.7417, 0.4214, 0.7815], ["Zr", 0.4686, 0.2342, 0.8968], ["O", 0.202, 0.8221, 0.5905], ["O", 0.3848, 0.6446, 0.5832], ["Zr", 0.0029, 0.5041, 0.5841], ["O", 0.7165, 0.2363, 0.5113], ["Zr", 0.0956, 0.2295, 0.9044], ["Zr", 0.9621, 0.7642, 0.6759], ["Zr", 0.2495, 0.7798, 0.8243], ["O", 0.1328, 0.0733, 0.8686], ["O", 0.6354, 0.6462, 0.9866], ["O", 0.7816, 0.3856, 0.8677], ["O", 0.0729, 0.7509, 0.8427]]}, "structure_after_r2scan": {"lattice_angstrom": [[10.88, 0.0, 0.0], [0.0, 10.88, 0.0], [0.0, 0.0, 29.53]], "sites_fractional": [["Si", 0.0336, 0.0091, 0.4711], ["Si", 0.2212, 0.2385, 0.4669], ["Si", 0.9793, 0.4784, 0.4632], ["Si", 0.2865, 0.7473, 0.4547], ["Si", 0.4882, 0.969, 0.461], ["Si", 0.7751, 0.2665, 0.4597], ["Si", 0.5291, 0.5188, 0.4565], ["Si", 0.7305, 0.7266, 0.4544], ["Si", 0.1215, 0.3716, 0.4161], ["Si", 0.3738, 0.1266, 0.423], ["Si", 0.1327, 0.8714, 0.4194], ["Si", 0.3858, 0.6134, 0.4079], ["Si", 0.6309, 0.3688, 0.4141], ["Si", 0.8843, 0.1128, 0.4207], ["Si", 0.6272, 0.8747, 0.4118], ["Si", 0.8807, 0.6215, 0.4145], ["Si", 0.9974, 0.2454, 0.3698], ["Si", 0.2531, 0.0014, 0.3714], ["Si", 0.0036, 0.7524, 0.3702], ["Si", 0.2457, 0.4937, 0.3679], ["Si", 0.4967, 0.2463, 0.3709], ["Si", 0.755, 0.0029, 0.3694], ["Si", 0.5022, 0.7516, 0.3655], ["Si", 0.7519, 0.4994, 0.368], ["Si", 0.125, 0.125, 0.3224], ["Si", 0.375, 0.375, 0.3224], ["Si", 0.125, 0.625, 0.3224], ["Si", 0.375, 0.875, 0.3224], ["Si", 0.625, 0.125, 0.3224], ["Si", 0.875, 0.375, 0.3224], ["Si", 0.625, 0.625, 0.3224], ["Si", 0.875, 0.875, 0.3224], ["Si", 0.0, 0.0, 0.2763], ["Si", 0.25, 0.25, 0.2763], ["Si", 0.0, 0.5, 0.2763], ["Si", 0.25, 0.75, 0.2763], ["Si", 0.5, 0.0, 0.2763], ["Si", 0.75, 0.25, 0.2763], ["Si", 0.5, 0.5, 0.2763], ["Si", 0.75, 0.75, 0.2763], ["Si", 0.125, 0.375, 0.2303], ["Si", 0.375, 0.125, 0.2303], ["Si", 0.125, 0.875, 0.2303], ["Si", 0.375, 0.625, 0.2303], ["Si", 0.625, 0.375, 0.2303], ["Si", 0.875, 0.125, 0.2303], ["Si", 0.625, 0.875, 0.2303], ["Si", 0.875, 0.625, 0.2303], ["Si", 0.0, 0.25, 0.1842], ["Si", 0.25, 0.0, 0.1842], ["Si", 0.0, 0.75, 0.1842], ["Si", 0.25, 0.5, 0.1842], ["Si", 0.5, 0.25, 0.1842], ["Si", 0.75, 0.0, 0.1842], ["Si", 0.5, 0.75, 0.1842], ["Si", 0.75, 0.5, 0.1842], ["Si", 0.125, 0.125, 0.1382], ["Si", 0.375, 0.375, 0.1382], ["Si", 0.125, 0.625, 0.1382], ["Si", 0.375, 0.875, 0.1382], ["Si", 0.625, 0.125, 0.1382], ["Si", 0.875, 0.375, 0.1382], ["Si", 0.625, 0.625, 0.1382], ["Si", 0.875, 0.875, 0.1382], ["Si", 0.0001, 0.997, 0.0907], ["Si", 0.2411, 0.2582, 0.0933], ["Si", 0.9993, 0.5016, 0.0919], ["Si", 0.2478, 0.7531, 0.0884], ["Si", 0.4962, 0.0041, 0.0916], ["Si", 0.749, 0.2497, 0.0906], ["Si", 0.4966, 0.5033, 0.0922], ["Si", 0.747, 0.7558, 0.0925], ["Si", 0.1173, 0.3783, 0.0432], ["Si", 0.3631, 0.1316, 0.0493], ["Si", 0.1218, 0.8785, 0.039], ["Si", 0.3745, 0.6247, 0.0427], ["Si", 0.6201, 0.3773, 0.0458], ["Si", 0.8731, 0.1206, 0.0444], ["Si", 0.6243, 0.8836, 0.045], ["Si", 0.8738, 0.6288, 0.0481], ["Si", 0.0113, 0.2293, 0.9986], ["Si", 0.2237, 0.0415, 0.9984], ["Si", 0.9699, 0.7638, 0.9961], ["Si", 0.2642, 0.4811, 0.997], ["Si", 0.4664, 0.2735, 0.0045], ["Si", 0.7698, 0.9796, 0.9959], ["Si", 0.5279, 0.733, 0.0017], ["Si", 0.7306, 0.5248, 0.0034], ["O", 0.3092, 0.9883, 0.9581], ["O", 0.0973, 0.3359, 0.707], ["Zr", 0.7241, 0.9914, 0.8777], ["O", 0.5467, 0.9831, 0.5118], ["Zr", 0.2726, 0.406, 0.8316], ["N", 0.2825, 0.448, 0.761], ["O", 0.9228, 0.2039, 0.7787], ["Zr", 0.8764, 0.8226, 0.5559], ["O", 0.3893, 0.2536, 0.6808], ["O", 0.2191, 0.1334, 0.6125], ["O", 0.6117, 0.4284, 0.6127], ["O", 0.2919, 0.9883, 0.5422], ["O", 0.9729, 0.2077, 0.86], ["Zr", 0.3793, 0.8808, 0.9129], ["O", 0.292, 0.2542, 0.8844], ["Zr", 0.1166, 0.6134, 0.8969], ["O", 0.4285, 0.0426, 0.8723], ["O", 0.4565, 0.3419, 0.8333], ["O", 0.6655, 0.5903, 0.8666], ["Zr", 0.5377, 0.8146, 0.6652], ["O", 0.9887, 0.0997, 0.6052], ["Zr", 0.7586, 0.3098, 0.9263], ["O", 0.2627, 0.5832, 0.8482], ["O", 0.5467, 0.5059, 0.7018], ["O", 0.9425, 0.2716, 0.9502], ["O", 0.3865, 0.1319, 0.7613], ["O", 0.8337, 0.4186, 0.5869], ["Zr", 0.8041, 0.2759, 0.7294], ["O", 0.8796, 0.659, 0.5962], ["O", 0.8737, 0.3745, 0.4722], ["O", 0.3666, 0.4023, 0.5961], ["O", 0.6558, 0.166, 0.8744], ["O", 0.7853, 0.433, 0.6902], ["O", 0.276, 0.6801, 0.5048], ["Zr", 0.7506, 0.8724, 0.7457], ["O", 0.5478, 0.5728, 0.7911], ["O", 0.7321, 0.0376, 0.9469], ["O", 0.8792, 0.912, 0.6948], ["O", 0.0187, 0.5002, 0.7836], ["O", 0.8044, 0.6671, 0.6908], ["Zr", 0.3095, 0.4934, 0.5377], ["O", 0.4095, 0.9385, 0.7035], ["Zr", 0.1173, 0.5176, 0.7194], ["Zr", 0.6276, 0.4297, 0.8352], ["O", 0.3916, 0.8514, 0.4731], ["O", 0.8614, 0.8635, 0.9827], ["O", 0.3674, 0.3746, 0.983], ["Zr", 0.3793, 0.2209, 0.611], ["N", 0.0586, 0.587, 0.6545], ["Zr", 0.4024, 0.5912, 0.7351], ["N", 0.0051, 0.9392, 0.5225], ["Zr", 0.5064, 0.1036, 0.7046], ["O", 0.6164, 0.6639, 0.6312], ["Zr", 0.7571, 0.5439, 0.6334], ["Zr", 0.4658, 0.5336, 0.6352], ["O", 0.6502, 0.966, 0.6939], ["Zr", 0.6102, 0.7407, 0.8286], ["O", 0.1734, 0.1013, 0.7047], ["Zr", 0.9374, 0.3623, 0.8218], ["O", 0.0216, 0.5209, 0.5136], ["O", 0.7714, 0.6971, 0.7858], ["Zr", 0.588, 0.0294, 0.576], ["O", 0.4843, 0.7876, 0.9532], ["Zr", 0.2626, 0.2653, 0.7342], ["O", 0.101, 0.4099, 0.8708], ["Zr", 0.8492, 0.0242, 0.6398], ["O", 0.749, 0.9249, 0.5884], ["Zr", 0.2363, 0.9293, 0.7229], ["Zr", 0.1289, 0.9843, 0.5753], ["Zr", 0.0053, 0.0458, 0.8181], ["O", 0.9782, 0.8765, 0.6147], ["Zr", 0.6997, 0.5599, 0.7377], ["N", 0.2048, 0.9503, 0.7943], ["O", 0.926, 0.5993, 0.8662], ["O", 0.2393, 0.7751, 0.9004], ["O", 0.0752, 0.3486, 0.6098], ["O", 0.5898, 0.378, 0.9042], ["O", 0.5187, 0.2077, 0.5642], ["O", 0.7853, 0.7799, 0.5015], ["O", 0.6489, 0.1931, 0.7312], ["O", 0.7013, 0.8042, 0.8883], ["O", 0.1793, 0.5723, 0.578], ["Zr", 0.2298, 0.676, 0.6354], ["O", 0.9225, 0.8919, 0.7834], ["O", 0.1232, 0.13, 0.4835], ["O", 0.2022, 0.5345, 0.9505], ["N", 0.3988, 0.7004, 0.6731], ["O", 0.6699, 0.9179, 0.8083], ["O", 0.8966, 0.1761, 0.6798], ["O", 0.726, 0.1502, 0.6066], ["O", 0.6272, 0.6264, 0.4704], ["O", 0.6017, 0.7495, 0.7314], ["O", 0.4402, 0.7997, 0.8459], ["O", 0.2859, 0.5173, 0.6788], ["Zr", 0.3658, 0.8227, 0.549], ["O", 0.4697, 0.479, 0.5045], ["Zr", 0.6935, 0.2992, 0.571], ["O", 0.4947, 0.0847, 0.6354], ["Zr", 0.9576, 0.6924, 0.7977], ["N", 0.1272, 0.1461, 0.9735], ["O", 0.8945, 0.9852, 0.8654], ["O", 0.0277, 0.6908, 0.7357], ["O", 0.1533, 0.8203, 0.6774], ["O", 0.2547, 0.3283, 0.5097], ["Zr", 0.2997, 0.0936, 0.8242], ["Zr", 0.8002, 0.6409, 0.9122], ["Zr", 0.0716, 0.2113, 0.6514], ["O", 0.4957, 0.8729, 0.5963], ["O", 0.2927, 0.7305, 0.7587], ["O", 0.9862, 0.6955, 0.9456], ["O", 0.5238, 0.2011, 0.9608], ["O", 0.1947, 0.2405, 0.8004], ["N", 0.7894, 0.4833, 0.9521], ["N", 0.7614, 0.4145, 0.7818], ["Zr", 0.4828, 0.2264, 0.8952], ["O", 0.2144, 0.8187, 0.5894], ["O", 0.3929, 0.6399, 0.5839], ["Zr", 0.0127, 0.5025, 0.5844], ["O", 0.7215, 0.2293, 0.5093], ["Zr", 0.1109, 0.2202, 0.9047], ["Zr", 0.968, 0.7496, 0.67], ["Zr", 0.262, 0.7724, 0.8231], ["O", 0.1479, 0.0645, 0.8681], ["O", 0.641, 0.6402, 0.9855], ["O", 0.8013, 0.3768, 0.8677], ["O", 0.0851, 0.7461, 0.8402]]}, "definitions": "The barrier for holes is the channel's valence edge less the insulator's, and that for electrons is the insulator's conduction edge less the channel's. By our own rule, the glass's valence edge passes over one filled level for every 20 anions, which in oxides usually puts it 0.2 to 0.7 eV under the highest, and with nitrogen can put it further. Its conduction edge passes over up to as many empty levels that are spread over fewer than ten atoms.", "run_times": ["r²SCAN and HSE06 on the channel's crystal in our DFT code (8 atoms): 26 s on 16 vCPUs (Intel Xeon).", "melt, quench and vibrations of the glass with PET-MAD, 6 runs (99 atoms): 1,173 to 2,043 s each on 4 vCPUs (AMD EPYC, Intel Xeon).", "r²SCAN relaxation of the glass in our DFT code, 6 runs (99 atoms): 108 to 392 s each on 16 vCPUs (AMD EPYC).", "levels of the glass in our DFT code, once with HSE06 and twice with dielectric-dependent PBE0, 6 runs (99 atoms): 217 to 528 s each on 16 vCPUs (AMD EPYC, Intel Xeon).", "melt and quench of the insulator on the channel with PET-MAD, 10 runs (214 atoms): 862 to 1,355 s each on 16 vCPUs (AMD EPYC, Intel Xeon).", "r²SCAN relaxation of the stack in our DFT code, 10 runs (214 atoms): 119 to 352 s each on 16 vCPUs (AMD EPYC, Intel Xeon)."]}